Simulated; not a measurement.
{"formula": "C15H8F5NO3", "space_group": "P2_1", "property": "orbital make-up of the electronic states", "method": {"name": "r²SCAN+rVV10, with Löwdin's projections of the states", "program": "our DFT code", "known_error": "In our tests on 61 crystals, our DFT code and VASP agreed within 0.05 eV on a centre and 1 point on a share nine times in ten, but another choice of orbitals often changes a share by 10 to 60% of itself, and typically moves a centre by 0.1 eV, or by 0.3 for an early metal's d and 0.7 for a metal's p."}, "notes": ["Our DFT code projects the states on free atoms' orbitals, made orthogonal by Löwdin's method, and our own script averages over energy, so counts and shares are approximate.", "A shell's centre is the mean energy of the middle 80% of its filled states, over all its element's atoms, and its marks are the means around their 10% and 90% points. Its count includes its share of the bonds, so a formally empty shell has one too.", "What a shell has below the lowest energy that is counted, as in the 2s bands of N, O and F, is left out, so its count can be short.", "Energies are from the valence-band top, and states are counted down to −12 eV. A shell may have gaps between its marks, so its centre is a mean and needn't be a level. Weight in a distant band can pull a mark far out, and the centre too.", "The shares of the highest filled and the lowest empty state are means over any states that are degenerate with them. Those within 0.3 eV can differ, since a flatter band nearby can outweigh that state.", "The rest of the states lies in shells that aren't named, such as most elements' outer s, or in no orbital, as between the atoms.", "The remaining notes are on the crystal's structure and ground state.", "In a crystal of molecules, the gap in r²SCAN+rVV10 was typically 35 to 45% narrower than by G₀W₀ in our tests."], "values": {"filled_shells": {"C 2p": {"electrons_per_atom": 2.5, "centre_eV": -4.94, "lower_mark_eV": -9.6, "upper_mark_eV": -0.6}, "H 1s": {"electrons_per_atom": 0.7, "centre_eV": -5.28, "lower_mark_eV": -9.4, "upper_mark_eV": -2.2}, "O 2p": {"electrons_per_atom": 4.4, "centre_eV": -4.08, "lower_mark_eV": -8.2, "upper_mark_eV": -1.1}, "N 2p": {"electrons_per_atom": 3.2, "centre_eV": -3.49, "lower_mark_eV": -8.6, "upper_mark_eV": -0.5}, "F 2p": {"electrons_per_atom": 5.2, "centre_eV": -6.16, "lower_mark_eV": -9.4, "upper_mark_eV": -3.3}}, "shares_within_0.3_eV_of_the_valence_band_top_percent": {"C 2p": 73, "N 2p": 10, "F 2p": 9, "O 2p": 7, "the rest": 1}, "shares_within_0.3_eV_of_the_conduction_band_bottom_percent": {"C 2p": 69, "N 2p": 24, "O 2p": 2, "the rest": 4}, "shares_of_the_highest_filled_state_percent": {"C 2p": 70, "N 2p": 15, "O 2p": 10, "F 2p": 4, "the rest": 1}, "shares_of_the_lowest_empty_state_percent": {"C 2p": 70, "N 2p": 23, "O 2p": 2, "the rest": 4}}, "structure": {"cell": {"a": 7.576, "b": 5.509, "c": 16.436, "beta": 104.61}, "sites": [["C", "2a", 0.1114, 0, 0.2583], ["C", "2a", 0.1233, 0.2248, 0.1271], ["C", "2a", 0.145, 0.9795, 0.3448], ["C", "2a", 0.1734, 0.1965, 0.2202], ["C", "2a", 0.2026, 0.8462, 0.6316], ["C", "2a", 0.2093, 0.1028, 0.0084], ["C", "2a", 0.2255, 0.889, 0.7167], ["C", "2a", 0.243, 0.1598, 0.3953], ["C", "2a", 0.2667, 0.6316, 0.6043], ["C", "2a", 0.274, 0.372, 0.2728], ["C", "2a", 0.3085, 0.3566, 0.3595], ["C", "2a", 0.3125, 0.7158, 0.7757], ["C", "2a", 0.3334, 0.7502, 0.8656], ["C", "2a", 0.3525, 0.4588, 0.6626], ["C", "2a", 0.3747, 0.4997, 0.748], ["H", "2a", -0.0119, 0.1507, 0.0999], ["H", "2a", 0.1267, 0.4149, 0.1093], ["H", "2a", 0.1345, 0.9801, 0.5863], ["H", "2a", 0.1749, 0.0543, 0.7382], ["H", "2a", 0.2494, 0.5998, 0.5377], ["H", "2a", 0.3824, 0.5984, 0.9078], ["H", "2a", 0.4016, 0.2916, 0.6417], ["H", "2a", 0.4401, 0.3648, 0.7938], ["O", "2a", 0.0987, 0.2363, 0.9656], ["O", "2a", 0.2507, 0.0866, 0.0921], ["O", "2a", 0.3153, 0.938, 0.9818], ["N", "2a", 0.2887, 0.9529, 0.8926], ["F", "2a", 0.0126, 0.828, 0.211], ["F", "2a", 0.0803, 0.792, 0.3798], ["F", "2a", 0.2732, 0.1453, 0.4784], ["F", "2a", 0.34, 0.5631, 0.2401], ["F", "2a", 0.404, 0.5278, 0.409]], "relaxed_in": "r²SCAN+rVV10", "starting_structure": "a measured one from the Crystallography Open Database"}, "ground_state": {"method": "r²SCAN+rVV10", "program": "our DFT code", "energy_above_hull_meV_per_atom": 396, "magnetic_order": "none"}, "notes_on_the_results": {"notes": ["The remaining notes are on the crystal's structure and ground state.", "Its volume ends 7% smaller than in the measured structure from which it began. The calculation leaves out thermal and zero-point expansion."]}, "run_times": {"this_property": ["Our DFT code, r²SCAN+rVV10 single point with density of states (64 atoms, 60 k-points, 320-point k-mesh for the density of states): 7.2 min on 16 vCPUs (Intel Xeon)."]}}